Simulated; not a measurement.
{"formula": "YMnGa4", "space_group": "Pmma", "property": "relaxed structure and formation energy", "method": {"name": "r²SCAN", "program": "dft", "known_error": "On magnetic metals in our tests, it missed measured formation enthalpies by 0.08 eV per atom and volumes by 2% on average. Its competing phases and elements may have used any of our builds. Put on one zero, their energies agreed within 0.13 meV per atom in nine of ten, but about one magnetic run in fifty ended in another state."}, "notes": ["A learned potential took the relaxation's first steps, and DFT finished it. No distortion of lower symmetry was looked for, except any that an order of spins or orbitals brings, so the crystal may be unstable against one.", "The hull is built from a list of measured and predicted phases of these elements, in the same method. Most of those were relaxed by a learned potential and then loosely by DFT, which in a few left the potential's cell as it was.", "In our tests the cohesive energies of 22 transition metals missed by 0.4 eV per atom on average, and a compound carries its elements' errors in proportion.", "The states at the Fermi level are averaged over about 0.1 eV.", "A label such as Ga1 counts that element's sites, in the structure's order.", "The formation energy is relative to hcp Y (ferromagnetic in r²SCAN, unlike the real metal; the moments lower that metal by about 40 meV per Y atom), antiferromagnetic δ-Mn (lower in r²SCAN than its usual form) and α-Ga.", "r²SCAN can give a metal moments that are too large, or that the real one lacks, and can choose the wrong order."], "structure": {"cell": {"a": 7.676, "b": 4.01, "c": 6.876}, "sites": [["Y", "2e", 0.25, 0, 0.3645], ["Mn", "2e", 0.25, 0, 0.7984], ["Ga", "2a", 0, 0, 0], ["Ga", "2f", 0.25, 0.5, 0.0449], ["Ga", "4j", 0.0669, 0.5, 0.6751]], "relaxed_in": "r²SCAN", "before_relaxation": {"source": "a guess, made by putting other elements into a known structure and scaling its cell", "space_group": "Pmma", "cell": {"a": 7.703, "b": 4.039, "c": 6.851}, "sites": [["Y", "2e", 0.25, 0, 0.3755], ["Mn", "2e", 0.25, 0, 0.8069], ["Ga", "2a", 0, 0, 0], ["Ga", "2f", 0.25, 0.5, 0.045], ["Ga", "4j", 0.0693, 0.5, 0.6824]]}}, "values": {"formation_energy_eV_per_atom": -0.385, "energy_above_hull_meV_per_atom": 100, "cohesive_energy_eV_per_atom": 3.5, "band_gap_eV": 0.0, "states_at_fermi_level_per_eV_per_atom": 0.35, "unenhanced_sommerfeld_coefficient_mJ_per_K2_per_mol_of_atoms": 0.83, "density_g_per_cm3": 6.63, "volume_Å3_per_atom": 17.64, "magnetic_order": "antiferromagnetic", "kind_of_order_is_decided_in_this_method": true, "net_moment_μB_per_formula_unit": 0.0, "dimensions_of_bonding": 3, "is_polar": false, "nearest_neighbours_Å": {"Mn–Ga": 2.37, "Y–Ga": 2.98}, "neighbours": {"Y": "12 Ga (2 at 2.98, 6 at 3.16 and 4 at 3.25 Å) and 1 Mn at 2.98 Å", "Mn": "8 Ga (2 at 2.37, 4 at 2.59 and 2 at 2.63 Å) and 1 Y at 2.98 Å", "Ga1": "2 Mn at 2.37 Å (180° apart), 8 Ga (4 at 2.79 and 4 at 3.05 Å) and 2 Y at 3.16 Å [distorted cuboctahedron]", "Ga2": "2 Mn at 2.63 Å, 8 Ga (4 at 2.79, 2 at 2.91 and 2 at 3.10 Å) and 2 Y at 2.98 Å [distorted cuboctahedron]", "Ga3": "2 Mn at 2.59 Å, 6 Ga at 2.62 to 3.10 Å and 4 Y (2 at 3.16 and 2 at 3.25 Å)"}, "lowest_mixture_of_other_formulas": [{"formula": "Y2MnGa6", "space_group": "Fm-3m", "share_of_atoms": 0.75, "formation_energy_eV_per_atom": -0.586, "structure_is_by_analogy": true}, {"formula": "MnGa4", "space_group": "Im-3m", "share_of_atoms": 0.139, "formation_energy_eV_per_atom": -0.14, "structure_is_from": "the Materials Project"}, {"formula": "MnGa", "space_group": "P4/mmm", "share_of_atoms": 0.111, "formation_energy_eV_per_atom": -0.236, "structure_is_from": "the Materials Project"}], "energy_above_that_mixture_meV_per_atom": 100}, "notes_on_the_results": {"notes": ["Another structure of this formula, one built by analogy with a form of YNiGa₄, in space group Cmcm, lies 24 meV per atom below the crystal. That structure has a formation energy of −0.409 eV per atom and 17.8 Å³ per atom, and is listed with 12 atoms in its primitive cell. On its own mesh of k-points, that structure's gap is zero in r²SCAN."]}, "run_times": {"relaxation_and_ground_state": ["The learned potential PET-OMat, first guess at the structure, which DFT may not use (12 atoms): 12 s on 4 vCPUs (AMD EPYC).", "r²SCAN single point, 2 runs (12 atoms): 14 s (54 k-points, spin-polarised) and 17 s (224 k-points, light settings) on 4 vCPUs.", "r²SCAN single point, 25 runs (spin-polarised): from 7 s (12 atoms, 200 k-points, light settings) to 22 s (12 atoms, 450 k-points) on 16 vCPUs (AMD EPYC), summing to 5.3 min.", "r²SCAN relaxation, 2 runs (12 atoms, 200 k-points, spin-polarised, 6 steps): 17 to 30 s each on 16 vCPUs (AMD EPYC).", "r²SCAN single point with band energies (12 atoms, 450 k-points, bands at 210 k-points, spin-polarised): 50 s on 16 vCPUs (AMD EPYC).", "Together these used 1.9 vCPU-hours."]}}